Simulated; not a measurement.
{"formula": "V6SnSi", "space_group": "Pm-3", "property": "Bader charges", "method": {"name": "r²SCAN, with Bader's analysis of the density", "program": "our DFT code", "known_error": "In our tests on over 100 crystals, our DFT code's and VASP's mean charges of an element differed by 0.01 e in the median, and by about 0.3 e at most, in perchlorates, where our DFT code's match a calculation with all the electrons."}, "notes": ["A Bader charge is not an oxidation state: in a salt it's usually smaller, and in an alloy it also counts how the atoms share the space.", "Our own script averages the atoms' charges, and gives any maximum of the density on a bond between two like atoms of a non-metal or metalloid to those atoms.", "Electrons between the atoms, as in an electride, count as an atom's unless the density has a maximum there.", "The values leave out spin–orbit coupling."], "caution": "The crystal's structure or ground state is in some doubt; see the notes after the results.", "values": {"mean_charges_e": {"V": 0.44, "Sn": -1.3, "Si": -1.37}, "mean_basin_volumes_Å3": {"V": 12.0, "Sn": 21.3, "Si": 18.0}}, "structure": {"cell": {"a": 4.81}, "sites": [["V", "6f", 0.2668, 0, 0.5], ["Sn", "1a", 0, 0, 0], ["Si", "1b", 0.5, 0.5, 0.5]], "relaxed_in": "r²SCAN", "starting_structure": "a calculated one from the Materials Project"}, "ground_state": {"method": "r²SCAN", "program": "our DFT code", "energy_above_hull_meV_per_atom": 48, "magnetic_order": "ferromagnetic", "kind_of_order_is_decided_in_this_method": false}, "notes_on_the_results": {"notes": ["The remaining notes are on the crystal's structure and ground state.", "The magnetic order is undecided, since the lowest states are too close to rank with confidence. DFT often gives a metal weak moments that the real one lacks, so this one's may not be real."]}, "run_times": {"this_property": ["Our DFT code, r²SCAN single point with Bader charges (8 atoms, 864 k-points, spin-polarised): 46 s on 4 vCPUs (AMD EPYC)."]}}